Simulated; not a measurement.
{"formula": "NaBiPd2F8", "space_group": "I422", "property": "refractive index and optical absorption", "method": {"name": "r²SCAN by independent particles, moved to HSE06's gap, without excitons, local fields, phonons or spin–orbit coupling", "program": "dft", "known_error": "In our tests on 54 crystals with direct gaps over 1.2 eV, it missed the refractive index measured below the gap by 3% on average, while Abbe numbers were about a quarter too high, and absorption near the edge was often only half the measured."}, "notes": ["If this gap lies between the filled and the empty d levels of Pd, excitations within that shell can absorb light far below it.", "The onsets share the error of HSE06's gap. We have no test on such crystals, and in our tests on nine compounds of Pd, Pt or Ir without moments, none an oxide, fluoride or chloride, HSE06 missed the measured gap by 0.3 eV on average, either way.", "The remaining notes are on the crystal's structure and ground state.", "Without spin–orbit coupling, the gap in r²SCAN of a compound of Pb, Bi or Po can be far wider than the real one, as it is in PbTe and Bi₂Te₃.", "With spin–orbit coupling a gap in r²SCAN is usually too narrow, so it needn't be nearer the real one than the gap without."], "caution": "Some of these results are doubtful; see the notes after them.", "values": {"refractive_index_at_long_wavelengths": 1.73, "electronic_permittivity": 3.01, "refractive_index_at_589_nm": 1.77, "refractive_index_at_589_nm_by_polarisation": {"across c": 1.74, "along c": 1.83}, "birefringence_at_long_wavelengths": 0.074, "birefringence_at_589_nm": 0.087, "abbe_number": 27, "onset_of_direct_absorption_at_1_per_μm_eV": 3.37, "onset_above_band_gap_eV": 0.16, "onset_of_direct_absorption_at_10_per_μm_eV": 4.16, "direct_absorption_at_589_nm_per_μm": 0, "efficiency_of_an_ideal_solar_cell_0.5_μm_thick_by_direct_absorption_percent": 1.9}, "structure": {"cell": {"a": 5.578, "c": 10.611}, "sites": [["Na", "2a", 0, 0, 0], ["Bi", "2b", 0, 0, 0.5], ["Pd", "4d", 0, 0.5, 0.25], ["F", "16k", 0.1718, 0.3196, 0.6158]], "relaxed_in": "r²SCAN", "starting_structure": "a calculated one, made by putting other elements into a structure from the Materials Project or the Crystallography Open Database and relaxing it with the learned potential PET-OMat"}, "ground_state": {"method": "r²SCAN", "program": "dft", "energy_above_hull_meV_per_atom": 16, "magnetic_order": "none"}, "notes_on_the_results": {"notes": ["Every transition is moved up by 1.87 eV, which makes the least direct gap 3.27 eV, as in HSE06. The band gap in HSE06 is 3.21 eV, and without phonons nothing is absorbed between the two.", "The transition across r²SCAN's least direct gap, at Γ, is forbidden or nearly so: its Kane energy 2|p|²/m is under 0.01 eV. No transition at that point up to 3.0 eV higher has a mean Kane energy of 1 eV.", "The polarisations' onsets lie close together: their spread, from where one reaches 1 per μm to where all do, is 0.03 eV.", "Up to 10 eV, the mean ε₂, smoothed by 0.1 eV, has peaks of 0.89 at 4.2 eV, 1.5 at 6.2 eV and 4.1 at 8.0 eV.", "The shift exceeds the gap that it corrects, so the strength of the absorption near the edge is uncertain. If p, d or f levels of Bi form a band edge, spin–orbit coupling mixes them, which can brighten a weak or forbidden transition, though not one that parity forbids.", "Spin–orbit coupling, which is left out, narrows the least direct gap by 0.26 eV, and may move the onsets by as much."]}, "run_times": {"this_property": ["HSE06 single point with band energies (12 atoms, 5×5×5 k-mesh, bands at 4 k-points): 24 s on 16 vCPUs (AMD EPYC).", "r²SCAN single point with independent-particle optics (12 atoms, 5×5×5 k-mesh, 105 bands, k·p interpolation between the k-points): 41 s on 4 vCPUs (Intel Xeon).", "r²SCAN single point with independent-particle optics (12 atoms, 5×5×5 k-mesh, 1 k-point for the optics, 26 empty bands): 15 s on 4 vCPUs (Intel Xeon).", "Together these used 10 vCPU-minutes."]}}